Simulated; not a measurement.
{"formula": "RbTaCl6", "space_group": "C2/c", "property": "spin–orbit splittings at the band edges", "method": {"name": "r²SCAN with spin–orbit coupling", "program": "dft", "known_error": "In our tests on 11 semiconductors with no atom heavier than tellurium, r²SCAN's split-off energies were typically 5% under the measured ones (in Carrier and Wei, arXiv:cond-mat/0403409), while its gaps are usually too narrow, and its spin splittings have had only one test against measurement (Sakano et al., arXiv:1205.3005)."}, "notes": ["The bands, and so the gap, were made self-consistent with spin–orbit coupling, with no atom moved.", "The crystal has an inversion, which with time reversal keeps every level twofold, so no band's spins are split.", "Coordinates of k are in the reciprocal axes of the conventional cell.", "The remaining notes are on the crystal's structure and ground state.", "The gap of a halide in r²SCAN+rVV10 is typically 25 to 35% too narrow, by our tests."], "structure": {"cell": {"a": 11.859, "b": 6.144, "c": 11.963, "beta": 101.55}, "sites": [["Rb", "4e", 0, 0.0983, 0.25], ["Ta", "4c", 0.25, 0.25, 0], ["Cl", "8f", 0.0782, 0.4004, 0.8945], ["Cl", "8f", 0.147, 0.0618, 0.5351], ["Cl", "8f", 0.214, 0.413, 0.1678]], "relaxed_in": "r²SCAN+rVV10", "starting_structure": "a calculated one from the Materials Project"}, "values": {"r²SCAN_gap_without_the_coupling_eV": 3.1, "r²SCAN_gap_with_the_coupling_eV": 3.03, "valence_top_at": "near k = (0, 0.17, 0)", "conduction_bottom_at": "zone-boundary point k = (0.5, 0.5, −0.5)", "valence_spin_splitting_meV": 0, "valence_spin_splitting_coefficient_α_eV_Å": 0, "conduction_spin_splitting_meV": 0, "conduction_spin_splitting_coefficient_α_eV_Å": 0}, "ground_state": {"method": "r²SCAN+rVV10", "program": "dft", "energy_above_hull_meV_per_atom": 0, "magnetic_order": "none"}, "notes_on_the_results": {"notes": ["Without the coupling, neither edge is a threefold level that lies clear of the other bands, so no split-off energy is given."]}, "run_times": {"this_property": ["r²SCAN single point (16 atoms, 24 k-points): 17 s on 4 vCPUs (Intel Xeon).", "r²SCAN single point (16 atoms, 98 k-points): 7 s on 16 vCPUs (AMD EPYC).", "r²SCAN single point with band energies, 3 runs (16 atoms, 24 k-points): from 8 s (bands at 30 k-points) to 10 s (bands at 80 k-points) on 16 vCPUs (AMD EPYC), summing to 27 s.", "r²SCAN+SOC single point with band energies (16 atoms, 24 k-points, with a search for the band edges over many further k-points): 11 s on 16 vCPUs (AMD EPYC).", "Together these used 13 vCPU-minutes."]}}